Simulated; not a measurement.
{"formula": "Y6Pt2S", "space_group": "P2_1/c", "property": "magnetic ground state among collinear orders", "method": {"name": "r²SCAN", "program": "dft", "known_error": "On metals with no moment on V to Ni or in an f shell in our tests, it told rightly whether a magnet has a net moment or is an antiferromagnet in 4 of 7, gave moments to 7 of 18 that have no magnetic order, and made weak magnets' moments several times too large. Its competing phases and elements may have used any of our builds. Put on one zero, their energies agreed within 0.13 meV per atom in nine of ten, but about one magnetic run in fifty ended in another state."}, "notes": ["The moments are spins alone, and a site's is that within a sphere whose radius is about 0.4 of its atom's shortest bond.", "A label such as Y1 counts that element's sites, in the structure's order.", "The values with spin–orbit coupling rest on a further run, with no atom moved and the spins started along c. All the others leave it out.", "The polarisation is averaged over about 0.1 eV."], "caution": "Some of these results are doubtful; see the notes after them.", "values": {"magnetic_order": "ferromagnetic", "kind_of_order_is_decided_in_this_method": true, "net_moment_μB_per_formula_unit": 1.19, "magnetisation_T": 0.058, "site_moments_μB": {"Y1": 0.05, "Y2": 0.06, "Y3": 0.04, "Pt": 0.03}, "spin_polarisation_at_fermi_level_percent": 9, "with_spin_orbit": {"net_spin_moment_μB_per_formula_unit": 1.08}, "without_it_on_the_same_k_points": {"net_spin_moment_μB_per_formula_unit": 0.99}, "list_of_orders": [{"order": "parallel spins", "energy_meV_per_magnetic_atom": 0}, {"order": "no moments", "energy_meV_per_magnetic_atom": 10.4}]}, "structure": {"cell": {"a": 6.564, "b": 7.2, "c": 11.692, "beta": 120.64}, "sites": [["Y", "4e", 0.1041, 0.0434, 0.2547], ["Y", "4e", 0.2492, 0.6689, 0.0725], ["Y", "4e", 0.4022, 0.186, 0.0686], ["Pt", "4e", 0.3212, 0.1136, 0.7683], ["S", "2a", 0, 0, 0]], "relaxed_in": "r²SCAN", "starting_structure": "a calculated one from the Alexandria database"}, "ground_state": {"method": "r²SCAN", "program": "dft", "energy_above_hull_meV_per_atom": 34}, "notes_on_the_results": {"notes": ["By their coarse meshes of k-points, the list's energies can be several meV off.", "The pairs that S bridges at over 140° are Y–S–Y at 5.38 to 5.54 Å (180°). DFT often gives a metal weak moments that the real one lacks, so this one's may not be real.", "This is the lowest state found from nine collinear starts. The list's distances and energies, per Y, are from rougher runs with fewer k-points, on the structure relaxed from parallel spins. With the two compared states relaxed and with the full k-points, the best other state lies 7.5 meV per Y higher. Most of the moment lies outside the spheres of the atoms that count as magnetic, so these energies aren't couplings between those atoms' spins."]}}